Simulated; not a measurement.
{"formula": "LaEr3S6", "space_group": "P2_1/m", "property": "elastic stiffness", "method": {"name": "r²SCAN, from the stresses under strains of about 1% with the atoms relaxed, at 0 K", "program": "our DFT code", "known_error": "In our tests of r²SCAN on semiconductors and insulators without moments, the bulk modulus was typically 6% from the measured one (167 crystals), and the shear modulus 4%, mostly too high (57)."}, "notes": ["The constants are the independent ones, in Voigt's notation, with x along a and y in the plane of a and b.", "The first three moduli are a polycrystal's, as Hill's means of Reuss's and Voigt's bounds, and they give the sound speeds and the Debye temperature. The hydrostatic bulk modulus is a single crystal's, in the limit of zero pressure. The minimum conductivity is Cahill's estimate of what vibrations alone would carry in the same solid fully disordered, at high temperature, and isn't the crystal's.", "An elastically stable crystal can still have unstable vibrations.", "With 4f held in the core, any softening from those electrons' order or their response to a strain is left out. In our tests on 19 such crystals of trivalent lanthanides, eight of them elements, the bulk modulus was typically 4% from the measured one.", "The remaining notes are on the crystal's structure and ground state.", "Er is calculated as trivalent, with its 4f electrons held in the core, so their moment and levels are left out. Its PAW file is pslibrary's, regenerated with an added f projector that was set by agreement with VASP.", "The gap in r²SCAN is typically 20 to 30% too narrow, by our tests."], "structure": {"cell": {"a": 11.032, "b": 3.982, "c": 11.298, "beta": 108.88}, "sites": [["La", "2e", 0.0515, 0.25, 0.196], ["Er", "2e", 0.1613, 0.25, 0.5883], ["Er", "2e", 0.4457, 0.25, 0.3336], ["Er", "2e", 0.6786, 0.25, 0.001], ["S", "2e", 0.1219, 0.25, 0.9634], ["S", "2e", 0.3925, 0.25, 0.556], ["S", "2e", 0.4781, 0.25, 0.1111], ["S", "2e", 0.7287, 0.25, 0.7697], ["S", "2e", 0.8011, 0.25, 0.2514], ["S", "2e", 0.9179, 0.25, 0.5909]], "relaxed_in": "r²SCAN", "starting_structure": "a calculated one from the Materials Project"}, "values": {"bulk_modulus_GPa": 78.5, "shear_modulus_GPa": 37.9, "young_modulus_GPa": 97.9, "poisson_ratio": 0.29, "elastically_stable": true, "elastic_constants_GPa": {"C11": 130, "C12": 39.9, "C13": 56.4, "C22": 137, "C23": 54.6, "C33": 141, "C44": 41.1, "C55": 37.5, "C66": 28.9, "C15": 0.4, "C25": -0.7, "C35": -10.6, "C46": -1.3}, "density_g_per_cm3": 5.89, "hydrostatic_bulk_modulus_GPa": 78.1, "bulk_modulus_bounds_GPa": [78.1, 78.9], "shear_modulus_bounds_GPa": [37.2, 38.6], "universal_anisotropy_index": 0.21, "bulk_over_shear_modulus": 2.07, "young_moduli_along_x_y_z_GPa": [104, 113, 102], "linear_compressibilities_along_x_y_z_per_TPa": [4.77, 4.5, 3.53], "longitudinal_sound_speed_km_per_s": 4.68, "transverse_sound_speed_km_per_s": 2.54, "mean_sound_speed_km_per_s": 2.83, "debye_temperature_K": 294, "minimum_lattice_thermal_conductivity_W_per_m_K": 0.66}, "ground_state": {"method": "r²SCAN", "program": "our DFT code", "energy_above_hull_meV_per_atom": 0, "magnetic_order_without_4f_moments": "none"}, "run_times": {"this_property": ["Our DFT code, r²SCAN relaxation in a fixed cell for the elastic constants, 9 runs (20 atoms, 48 k-points): from 16 s (3 steps) to 36 s (5 steps) on 16 vCPUs (AMD EPYC), summing to 4.2 min."]}}